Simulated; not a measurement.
{"formula": "Li5NbO5", "space_group": "C2/c", "property": "Bader charges", "method": {"name": "r²SCAN, with Bader's analysis of the density", "program": "our DFT code", "known_error": "In our tests on over 100 crystals, our DFT code's and VASP's mean charges of an element differed by 0.01 e in the median, and by about 0.3 e at most, in perchlorates, where our DFT code's match a calculation with all the electrons."}, "notes": ["Sites are numbered by element in the order of the structure's list, and are given only where an element's atoms differ by 0.05 e or more.", "A Bader charge is not an oxidation state: in a salt it's usually smaller, and in an alloy it also counts how the atoms share the space.", "Our own script averages the atoms' charges, and gives any maximum of the density on a bond between two like atoms of a non-metal or metalloid to those atoms.", "The remaining notes are on the crystal's structure and ground state.", "In a wide-gap oxide of Ti, V, Nb, Ta, Mo or W, the gap in r²SCAN is typically 0 to 15% below the measured edge of absorption, by our tests."], "caution": "The crystal's structure or ground state is in some doubt; see the notes after the results.", "structure": {"cell": {"a": 5.66, "b": 9.209, "c": 8.948, "beta": 104.25}, "sites": [["Li", "4e", 0, 0.1694, 0.25], ["Li", "8f", 0.1243, 0.3253, 0.0598], ["Li", "8f", 0.1583, 0.1138, 0.5422], ["Nb", "4e", 0, 0.5872, 0.25], ["O", "4e", 0, 0.3852, 0.25], ["O", "8f", 0.1584, 0.3306, 0.6064], ["O", "8f", 0.1863, 0.1123, 0.0878]], "relaxed_in": "r²SCAN", "starting_structure": "a calculated one from the Alexandria database"}, "values": {"mean_charges_e": {"Li": 0.89, "Nb": 2.72, "O": -1.44}, "charges_of_unlike_sites_e": {"O1": -1.37, "O2": -1.4, "O3": -1.51}, "mean_basin_volumes_Å3": {"Li": 3.1, "Nb": 10.4, "O": 17.3}}, "ground_state": {"method": "r²SCAN", "program": "our DFT code", "energy_above_hull_meV_per_atom": 32, "magnetic_order": "none"}, "notes_on_the_results": {"notes": ["The remaining notes are on the crystal's structure and ground state.", "Another structure of this formula, one from the Materials Project in space group C2/m, lies 22 meV per atom below the crystal."]}, "run_times": {"this_property": ["Our DFT code, r²SCAN single point with Bader charges (22 atoms, 196 k-points): 8 s on 16 vCPUs (AMD EPYC)."]}}